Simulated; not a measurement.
{"formula": "NiGeTaO6", "space_group": "P4_2nm", "property": "Bader charges", "method": {"name": "r²SCAN+U (U = 2.4 eV on Ni), with Bader's analysis of the density", "program": "our DFT code", "known_error": "In our tests on over 100 crystals, our DFT code's and VASP's mean charges of an element differed by 0.01 e in the median, and by about 0.3 e at most, in perchlorates, where our DFT code's match a calculation with all the electrons."}, "notes": ["Sites are numbered by element in the order of the structure's list, and are given only where an element's atoms differ by 0.05 e or more.", "A range is over the atoms of one site, which the magnetic order or its distortion makes unlike.", "A Bader charge is not an oxidation state: in a salt it's usually smaller, and in an alloy it also counts how the atoms share the space.", "Our own script averages the atoms' charges, and gives any maximum of the density on a bond between two like atoms of a non-metal or metalloid to those atoms.", "The values leave out spin–orbit coupling.", "The remaining notes are on the crystal's structure and ground state.", "In our tests on oxides, the gap in r²SCAN with a U missed measured ones by 0.5 eV on average, and was about as often too wide as too narrow.", "r²SCAN+U can choose the wrong magnetic order, or give one to a crystal that really has none."], "caution": "The crystal's structure or ground state is in some doubt; see the notes after the results.", "structure": {"cell": {"a": 4.573, "c": 8.815}, "sites": [["Ni", "2a", 0, 0, 0], ["Ge", "2a", 0, 0, 0.3324], ["Ta", "2a", 0, 0, 0.6689], ["O", "4c", 0.1914, 0.1914, 0.4928], ["O", "4c", 0.1887, 0.1887, 0.1703], ["O", "4c", 0.2046, 0.2046, 0.8304]], "relaxed_in": "r²SCAN+U (U = 2.4 eV on Ni)", "starting_structure": "a calculated one from the Alexandria database"}, "values": {"mean_charges_e": {"Ni": 1.52, "Ge": 2.58, "Ta": 3.06, "O": -1.19}, "charges_of_unlike_sites_e": {"O1": -1.21, "O2": {"from": -1.21, "to": -1.16}, "O3": -1.18}, "mean_basin_volumes_Å3": {"Ni": 7.7, "Ge": 6.0, "Ta": 8.9, "O": 11.6}}, "ground_state": {"method": "r²SCAN+U", "program": "our DFT code", "energy_above_hull_meV_per_atom": 99, "magnetic_order": "ferromagnetic"}, "notes_on_the_results": {"notes": ["The remaining notes are on the crystal's structure and ground state.", "A distortion to a lower symmetry strains the crystal by up to 1.1% and shifts atoms by up to 0.07 Å, which is averaged out in the structure that is given."]}, "run_times": {"this_property": ["Our DFT code, r²SCAN+U single point with Bader charges (36 atoms, 96 k-points, spin-polarised): 2.9 min on 16 vCPUs (AMD EPYC)."]}}